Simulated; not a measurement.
{"material": "amorphous GeO₂ on Si₃Ge", "family": "amorphous insulators on silicon, germanium and other cubic channels", "design": {"channel": "Si3Ge", "host": "Ge", "guest": null, "share": 0.3, "nitrogen": 0}, "what": "one periodic stack of amorphous GeO₂ and Si₃Ge(001), with two interfaces", "formula": "Ge67O102Si64", "method": "A stack is periodic, with two abrupt interfaces on Si₃Ge(001), and has no native oxide, interlayer, hydrogen or fixed charge. The insulator has just enough extra anions to take the electrons of the faces' cut bonds. The channel is an unstrained, ordered cell of eight atoms, and not a random alloy. The insulator was melted and quenched between the faces by the learned potential PET-MAD, with every mass set to 25 u, under restraints that keep the channel whole, its back bonds free of anions, the anions apart and the film unpolarised. Then r²SCAN relaxed it for up to about eight steps at one k-point, with the channel's inner planes held, and lined up the two sides by the potentials at their atoms. The insulator's edges are medians over 6 cells of the glass alone, which PET-MAD quenched and r²SCAN relaxed. They are from PBE0 with 1/ε∞ of exact exchange, in one snapshot of PET-MAD's zero-point and 300 K vibrations. The channel's edges are HSE06's at r²SCAN's lattice, with the valence edge raised as spin–orbit coupling raises r²SCAN's. The code is our DFT code, but for the channel's lattice and spin–orbit shift and the glass's ε∞, which are VASP's.", "check_against_measurements": {"summary": "This method failed its check, against internal photoemission from one group on 12 channels and photoemission from seven groups on silicon. Between channels, a change in the insulator's conduction edge over the channel's valence edge was 0.68 eV off (root mean square), where 0.5 was allowed and predicting no change gives 0.70. A change of insulator was 0.69 eV off for electrons, against 0.64, and 0.87 for holes, against 0.92. Without silica, both were about twice as far off as predicting no change. Against internal photoemission, the conduction edges of insulators other than silica lay 0.5 eV too low on silicon, on average, and 0.5 eV too high on germanium. Barriers for holes were 0.7 eV too high on average, and Al₂O₃'s and HfO₂'s on silicon 0.9 to 2.3 eV too high. Nine of the alloy channels weren't compared, SiGe among them. The channel's gap, which the barrier for electrons subtracts, is unchecked, as are the density, the permittivity and the bonds.", "properties": {}}, "caveats": ["The potential feels no long-range field, and it sets where the ions near the interface end up, and so the interface's dipole. Melting eight pairs again in r²SCAN moved their mean barriers by up to 0.7 eV, and the standard errors leave that out.", "A stack has a gap if r²SCAN gives it over 0.3 eV at its one k-point. The others are averaged in, and the mean is unsound if they are the majority.", "By our own rule, a cell is partly crystallised if its cations' strongest Bragg peak is over half a perfect crystal's. Glassy ones have 0.15 to 0.4 of it, and some lie between.", "The hybrid's gaps of these glasses can miss those of real films by about 2 eV either way. Silica's is 9.9 eV against a measured 8.9 (Afanas'ev and Stesmans, 2000)."], "this_stack": {"electron_barrier_ev": 0.44, "hole_barrier_ev": 5.289, "r2scan_gap_at_one_k_point_ev": 0.073}, "mean_of_all_stacks": {"electron_barrier_ev": 1.039, "hole_barrier_ev": 4.691, "percent_with_a_gap": 50.0}, "partly_crystallised": false, "strongest_bragg_peak_of_the_cations": 0.2, "mean_atom_of_the_channel_faces": {"bonds_to_insulator_anions": 2.25, "bonds_to_insulator_cations": 0.0, "bonds_along_the_face": 0.0, "share_with_under_four_bonds": 0.0}, "largest_force_left_ev_angstrom": 0.1, "quench_ps": 14.1, "structure_from_learned_potential": {"lattice_angstrom": [[10.99, 0.0, 0.0], [0.0, 10.99, 0.0], [0.0, 0.0, 34.591]], "sites_fractional": [["Si", 0.9679, 0.9853, 0.3985], ["Si", 0.2796, 0.2668, 0.4005], ["Si", 0.9793, 0.4775, 0.3984], ["Si", 0.2348, 0.7998, 0.4051], ["Si", 0.4728, 0.9743, 0.402], ["Si", 0.7756, 0.2654, 0.3993], ["Si", 0.4741, 0.4809, 0.3982], ["Si", 0.7834, 0.7669, 0.3907], ["Ge", 0.1274, 0.3668, 0.3611], ["Si", 0.3854, 0.1283, 0.3603], ["Ge", 0.1132, 0.8882, 0.3576], ["Si", 0.37, 0.6122, 0.3567], ["Ge", 0.6253, 0.3724, 0.362], ["Si", 0.8712, 0.1259, 0.3576], ["Ge", 0.6196, 0.8716, 0.3602], ["Si", 0.8918, 0.6255, 0.3549], ["Si", 0.0003, 0.2473, 0.3188], ["Ge", 0.2536, 0.007, 0.319], ["Si", 0.0072, 0.7528, 0.3163], ["Ge", 0.2436, 0.4932, 0.3167], ["Si", 0.5045, 0.2503, 0.3189], ["Ge", 0.7448, 0.0001, 0.3183], ["Si", 0.4963, 0.747, 0.3188], ["Ge", 0.7505, 0.5011, 0.319], ["Si", 0.1236, 0.1264, 0.278], ["Si", 0.3764, 0.3736, 0.278], ["Si", 0.1236, 0.6264, 0.278], ["Si", 0.3764, 0.8736, 0.278], ["Si", 0.6236, 0.1264, 0.278], ["Si", 0.8764, 0.3736, 0.278], ["Si", 0.6236, 0.6264, 0.278], ["Si", 0.8764, 0.8736, 0.278], ["Si", 0.9986, 0.0014, 0.2392], ["Si", 0.2514, 0.2486, 0.2392], ["Si", 0.9986, 0.5014, 0.2392], ["Si", 0.2514, 0.7486, 0.2392], ["Si", 0.4986, 0.0014, 0.2392], ["Si", 0.7514, 0.2486, 0.2392], ["Si", 0.4986, 0.5014, 0.2392], ["Si", 0.7514, 0.7486, 0.2392], ["Ge", 0.1236, 0.3736, 0.1995], ["Si", 0.3764, 0.1264, 0.1995], ["Ge", 0.1236, 0.8736, 0.1995], ["Si", 0.3764, 0.6264, 0.1995], ["Ge", 0.6236, 0.3736, 0.1995], ["Si", 0.8764, 0.1264, 0.1995], ["Ge", 0.6236, 0.8736, 0.1995], ["Si", 0.8764, 0.6264, 0.1995], ["Si", 0.9986, 0.2486, 0.1589], ["Ge", 0.2514, 0.0014, 0.1589], ["Si", 0.9986, 0.7486, 0.1589], ["Ge", 0.2514, 0.5014, 0.1589], ["Si", 0.4986, 0.2486, 0.1589], ["Ge", 0.7514, 0.0014, 0.1589], ["Si", 0.4986, 0.7486, 0.1589], ["Ge", 0.7514, 0.5014, 0.1589], ["Si", 0.1236, 0.1264, 0.1191], ["Si", 0.3764, 0.3736, 0.1191], ["Si", 0.1236, 0.6264, 0.1191], ["Si", 0.3764, 0.8736, 0.1191], ["Si", 0.6236, 0.1264, 0.1191], ["Si", 0.8764, 0.3736, 0.1191], ["Si", 0.6236, 0.6264, 0.1191], ["Si", 0.8764, 0.8736, 0.1191], ["Si", 0.9925, 0.0113, 0.0834], ["Si", 0.2551, 0.2478, 0.0769], ["Si", 0.0072, 0.495, 0.0795], ["Si", 0.2463, 0.7476, 0.0787], ["Si", 0.5035, 0.0048, 0.076], ["Si", 0.744, 0.2532, 0.0819], ["Si", 0.4968, 0.5047, 0.0797], ["Si", 0.753, 0.7424, 0.0805], ["Ge", 0.1307, 0.3732, 0.0354], ["Si", 0.3896, 0.1441, 0.0318], ["Ge", 0.1083, 0.8901, 0.0422], ["Si", 0.3898, 0.6452, 0.0396], ["Ge", 0.5974, 0.3507, 0.0415], ["Si", 0.8739, 0.1353, 0.0439], ["Ge", 0.6241, 0.8573, 0.0385], ["Si", 0.8736, 0.6109, 0.0419], ["Si", 0.9648, 0.2735, 0.0015], ["Ge", 0.2533, 0.9977, 0.0014], ["Si", 0.9616, 0.72, 0.9913], ["Ge", 0.2907, 0.4944, 0.9997], ["Si", 0.4438, 0.2656, 0.9724], ["Ge", 0.8012, 0.9618, 0.0074], ["Si", 0.4747, 0.8122, 0.9862], ["Ge", 0.7463, 0.4703, 0.0054], ["O", 0.8547, 0.0893, 0.8287], ["O", 0.9067, 0.829, 0.7222], ["O", 0.949, 0.8853, 0.6475], ["O", 0.6383, 0.025, 0.8959], ["O", 0.2081, 0.013, 0.4926], ["O", 0.056, 0.8561, 0.9123], ["O", 0.0066, 0.3497, 0.7589], ["O", 0.476, 0.6988, 0.9559], ["O", 0.2581, 0.0028, 0.8781], ["O", 0.5464, 0.9703, 0.5295], ["O", 0.0246, 0.0978, 0.8899], ["Ge", 0.603, 0.905, 0.5724], ["Ge", 0.5099, 0.1977, 0.8298], ["O", 0.0875, 0.7636, 0.7761], ["O", 0.1189, 0.0317, 0.6605], ["Ge", 0.5364, 0.8944, 0.6604], ["O", 0.8435, 0.4059, 0.708], ["Ge", 0.932, 0.7474, 0.7656], ["O", 0.4463, 0.5397, 0.8988], ["O", 0.7407, 0.2055, 0.4411], ["O", 0.8681, 0.3742, 0.9854], ["O", 0.0813, 0.9642, 0.8202], ["O", 0.8247, 0.787, 0.8006], ["O", 0.3619, 0.2832, 0.9322], ["O", 0.5034, 0.5438, 0.6152], ["Ge", 0.1198, 0.7104, 0.9244], ["O", 0.4677, 0.8207, 0.8798], ["Ge", 0.4759, 0.5894, 0.6628], ["Ge", 0.8214, 0.1017, 0.5673], ["O", 0.1842, 0.8415, 0.6099], ["O", 0.3275, 0.554, 0.6766], ["O", 0.5089, 0.5667, 0.4353], ["Ge", 0.4177, 0.6942, 0.9089], ["Ge", 0.6671, 0.9103, 0.93], ["O", 0.5778, 0.2175, 0.9563], ["O", 0.3605, 0.8782, 0.4058], ["O", 0.7408, 0.6666, 0.4221], ["O", 0.2626, 0.4082, 0.8692], ["O", 0.4282, 0.4032, 0.99], ["O", 0.0276, 0.0422, 0.4357], ["Ge", 0.9777, 0.4797, 0.7321], ["Ge", 0.1771, 0.8893, 0.7877], ["O", 0.7486, 0.9659, 0.5789], ["O", 0.8882, 0.3471, 0.4902], ["O", 0.541, 0.9215, 0.9605], ["O", 0.5659, 0.7269, 0.8067], ["O", 0.3091, 0.6571, 0.7509], ["O", 0.7309, 0.4859, 0.5651], ["O", 0.6947, 0.8974, 0.6719], ["O", 0.8698, 0.8755, 0.408], ["Ge", 0.6427, 0.459, 0.5244], ["O", 0.6866, 0.7631, 0.9104], ["Ge", 0.22, 0.8583, 0.4907], ["Ge", 0.1129, 0.8692, 0.654], ["O", 0.8071, 0.6446, 0.6717], ["O", 0.8212, 0.1142, 0.5162], ["O", 0.3623, 0.7169, 0.5705], ["Ge", 0.6385, 0.1787, 0.9107], ["O", 0.132, 0.5998, 0.5876], ["O", 0.3905, 0.5899, 0.8201], ["Ge", 0.7742, 0.7831, 0.6969], ["O", 0.9548, 0.8637, 0.0069], ["O", 0.4883, 0.7453, 0.6654], ["Ge", 0.9602, 0.4912, 0.881], ["Ge", 0.01, 0.0946, 0.8359], ["O", 0.3769, 0.3759, 0.4118], ["O", 0.6887, 0.5441, 0.9624], ["O", 0.7082, 0.5362, 0.4856], ["Ge", 0.4137, 0.716, 0.7865], ["Ge", 0.333, 0.4314, 0.9141], ["O", 0.4527, 0.1207, 0.7506], ["O", 0.101, 0.6961, 0.9753], ["O", 0.0933, 0.2202, 0.8225], ["O", 0.5864, 0.5136, 0.6916], ["O", 0.2059, 0.4371, 0.7934], ["Ge", 0.1426, 0.9878, 0.9123], ["Ge", 0.7529, 0.0986, 0.789], ["Ge", 0.9421, 0.2219, 0.9177], ["Ge", 0.632, 0.6406, 0.4574], ["O", 0.7914, 0.9725, 0.9556], ["O", 0.9053, 0.5918, 0.7583], ["Ge", 0.9656, 0.0495, 0.6439], ["O", 0.1757, 0.7766, 0.69], ["O", 0.462, 0.8466, 0.7558], ["Ge", 0.7714, 0.2415, 0.4897], ["Ge", 0.807, 0.3821, 0.5941], ["O", 0.8714, 0.3773, 0.405], ["Ge", 0.0698, 0.3672, 0.805], ["O", 0.8822, 0.1625, 0.6694], ["O", 0.2719, 0.6667, 0.3887], ["O", 0.6142, 0.7807, 0.4791], ["O", 0.5504, 0.2515, 0.8759], ["Ge", 0.1125, 0.1376, 0.473], ["O", 0.9418, 0.58, 0.5239], ["Ge", 0.3779, 0.9277, 0.8553], ["Ge", 0.3988, 0.9785, 0.7367], ["O", 0.6379, 0.3068, 0.5092], ["Ge", 0.23, 0.6358, 0.7075], ["O", 0.0096, 0.3579, 0.9044], ["O", 0.1954, 0.0458, 0.955], ["O", 0.8129, 0.5421, 0.8908], ["O", 0.5048, 0.5327, 0.5345], ["Ge", 0.5074, 0.8966, 0.4866], ["O", 0.0202, 0.5201, 0.4421], ["O", 0.6739, 0.968, 0.7767], ["O", 0.7482, 0.4011, 0.6401], ["O", 0.9928, 0.1861, 0.9635], ["O", 0.1494, 0.7793, 0.5287], ["O", 0.374, 0.8152, 0.491], ["O", 0.4521, 0.0461, 0.831], ["O", 0.9672, 0.4549, 0.8319], ["Ge", 0.206, 0.7349, 0.5737], ["Ge", 0.4955, 0.6348, 0.5736], ["Ge", 0.3322, 0.444, 0.8244], ["O", 0.6472, 0.2329, 0.7051], ["O", 0.4325, 0.9814, 0.6868], ["O", 0.5172, 0.9976, 0.4467], ["O", 0.5186, 0.9482, 0.6132], ["O", 0.4223, 0.3168, 0.8105], ["O", 0.8455, 0.1547, 0.7513], ["O", 0.68, 0.7351, 0.735], ["O", 0.3069, 0.8334, 0.8164], ["O", 0.2461, 0.5113, 0.9487], ["Ge", 0.7388, 0.5022, 0.6777], ["O", 0.7899, 0.2289, 0.9065], ["Ge", 0.0398, 0.5094, 0.5588], ["O", 0.1699, 0.7919, 0.4468], ["Ge", 0.6748, 0.8077, 0.7804], ["O", 0.6423, 0.2063, 0.8011], ["Ge", 0.7629, 0.6344, 0.929], ["O", 0.2399, 0.9732, 0.7502], ["O", 0.2658, 0.7412, 0.9082], ["Ge", 0.8029, 0.2257, 0.708], ["O", 0.8879, 0.7036, 0.9511], ["O", 0.6117, 0.745, 0.571], ["O", 0.7541, 0.2378, 0.5824], ["O", 0.1117, 0.4284, 0.5199], ["Ge", 0.4956, 0.2636, 0.728], ["O", 0.9561, 0.0923, 0.5948], ["O", 0.0633, 0.6059, 0.8915], ["O", 0.3375, 0.8629, 0.9906], ["O", 0.2288, 0.1934, 0.4361], ["O", 0.9631, 0.4125, 0.5916], ["Ge", 0.9874, 0.4701, 0.4888], ["O", 0.1015, 0.5365, 0.7069]]}, "structure_after_r2scan": {"lattice_angstrom": [[10.99, 0.0, 0.0], [0.0, 10.99, 0.0], [0.0, 0.0, 34.591]], "sites_fractional": [["Si", 0.9649, 0.9855, 0.397], ["Si", 0.2784, 0.2643, 0.4005], ["Si", 0.9734, 0.4747, 0.3983], ["Si", 0.232, 0.7994, 0.4046], ["Si", 0.4679, 0.9753, 0.401], ["Si", 0.7697, 0.2652, 0.3979], ["Si", 0.468, 0.4805, 0.3977], ["Si", 0.7815, 0.767, 0.3916], ["Ge", 0.1241, 0.3654, 0.3618], ["Si", 0.3829, 0.1288, 0.3598], ["Ge", 0.1109, 0.8879, 0.3572], ["Si", 0.367, 0.6116, 0.3566], ["Ge", 0.6207, 0.3739, 0.3619], ["Si", 0.8678, 0.1261, 0.3574], ["Ge", 0.6162, 0.8694, 0.3609], ["Si", 0.8884, 0.6254, 0.3556], ["Si", 0.9985, 0.2464, 0.3186], ["Ge", 0.2526, 0.0059, 0.3186], ["Si", 0.0054, 0.7505, 0.3163], ["Ge", 0.242, 0.4924, 0.3168], ["Si", 0.5029, 0.2496, 0.3184], ["Ge", 0.7429, 0.998, 0.3183], ["Si", 0.4937, 0.7447, 0.3189], ["Ge", 0.7497, 0.5006, 0.3189], ["Si", 0.1236, 0.1264, 0.278], ["Si", 0.3764, 0.3736, 0.278], ["Si", 0.1236, 0.6264, 0.278], ["Si", 0.3764, 0.8736, 0.278], ["Si", 0.6236, 0.1264, 0.278], ["Si", 0.8764, 0.3736, 0.278], ["Si", 0.6236, 0.6264, 0.278], ["Si", 0.8764, 0.8736, 0.278], ["Si", 0.9986, 0.0014, 0.2392], ["Si", 0.2514, 0.2486, 0.2392], ["Si", 0.9986, 0.5014, 0.2392], ["Si", 0.2514, 0.7486, 0.2392], ["Si", 0.4986, 0.0014, 0.2392], ["Si", 0.7514, 0.2486, 0.2392], ["Si", 0.4986, 0.5014, 0.2392], ["Si", 0.7514, 0.7486, 0.2392], ["Ge", 0.1236, 0.3736, 0.1995], ["Si", 0.3764, 0.1264, 0.1995], ["Ge", 0.1236, 0.8736, 0.1995], ["Si", 0.3764, 0.6264, 0.1995], ["Ge", 0.6236, 0.3736, 0.1995], ["Si", 0.8764, 0.1264, 0.1995], ["Ge", 0.6236, 0.8736, 0.1995], ["Si", 0.8764, 0.6264, 0.1995], ["Si", 0.9986, 0.2486, 0.1589], ["Ge", 0.2514, 0.0014, 0.1589], ["Si", 0.9986, 0.7486, 0.1589], ["Ge", 0.2514, 0.5014, 0.1589], ["Si", 0.4986, 0.2486, 0.1589], ["Ge", 0.7514, 0.0014, 0.1589], ["Si", 0.4986, 0.7486, 0.1589], ["Ge", 0.7514, 0.5014, 0.1589], ["Si", 0.1236, 0.1264, 0.1191], ["Si", 0.3764, 0.3736, 0.1191], ["Si", 0.1236, 0.6264, 0.1191], ["Si", 0.3764, 0.8736, 0.1191], ["Si", 0.6236, 0.1264, 0.1191], ["Si", 0.8764, 0.3736, 0.1191], ["Si", 0.6236, 0.6264, 0.1191], ["Si", 0.8764, 0.8736, 0.1191], ["Si", 0.9914, 0.0122, 0.084], ["Si", 0.2555, 0.2483, 0.0767], ["Si", 0.0074, 0.4939, 0.0801], ["Si", 0.2439, 0.7485, 0.0784], ["Si", 0.5046, 0.0053, 0.0757], ["Si", 0.7431, 0.2553, 0.0825], ["Si", 0.4963, 0.5053, 0.0796], ["Si", 0.752, 0.7433, 0.081], ["Ge", 0.1303, 0.3735, 0.0353], ["Si", 0.3931, 0.149, 0.0312], ["Ge", 0.1101, 0.8959, 0.043], ["Si", 0.3885, 0.6482, 0.0389], ["Ge", 0.5935, 0.3467, 0.0421], ["Si", 0.8739, 0.1375, 0.045], ["Ge", 0.6265, 0.8587, 0.0384], ["Si", 0.8713, 0.6088, 0.0437], ["Si", 0.9649, 0.2735, 0.0027], ["Ge", 0.2566, 0.9994, 0.0019], ["Si", 0.9601, 0.7192, 0.994], ["Ge", 0.2879, 0.4974, 0.0004], ["Si", 0.4417, 0.2696, 0.9729], ["Ge", 0.8033, 0.9652, 0.0093], ["Si", 0.4738, 0.8068, 0.9893], ["Ge", 0.7453, 0.4679, 0.0073], ["O", 0.846, 0.0875, 0.8281], ["O", 0.9028, 0.8335, 0.7217], ["O", 0.9136, 0.8753, 0.6494], ["O", 0.6379, 0.025, 0.8982], ["O", 0.1843, 0.0159, 0.4951], ["O", 0.0561, 0.854, 0.9164], ["O", 0.9895, 0.3529, 0.7616], ["O", 0.4767, 0.6968, 0.9568], ["O", 0.2495, 0.0006, 0.8769], ["O", 0.5332, 0.9754, 0.5285], ["O", 0.0183, 0.0945, 0.8908], ["Ge", 0.5824, 0.9049, 0.5709], ["Ge", 0.5046, 0.1974, 0.8311], ["O", 0.074, 0.7628, 0.7774], ["O", 0.0876, 0.0182, 0.6602], ["Ge", 0.521, 0.8944, 0.6592], ["O", 0.8306, 0.4073, 0.7078], ["Ge", 0.9194, 0.7505, 0.765], ["O", 0.4415, 0.5437, 0.8979], ["O", 0.731, 0.205, 0.44], ["O", 0.8675, 0.3732, 0.9863], ["O", 0.0731, 0.966, 0.8194], ["O", 0.8083, 0.792, 0.7982], ["O", 0.3612, 0.2868, 0.932], ["O", 0.4962, 0.5501, 0.6163], ["Ge", 0.1226, 0.7078, 0.9275], ["O", 0.4643, 0.8193, 0.8783], ["Ge", 0.4646, 0.5942, 0.6634], ["Ge", 0.7993, 0.0996, 0.5663], ["O", 0.1409, 0.8362, 0.6074], ["O", 0.3192, 0.5502, 0.6785], ["O", 0.5042, 0.5662, 0.435], ["Ge", 0.4177, 0.6975, 0.9103], ["Ge", 0.6656, 0.9107, 0.9328], ["O", 0.577, 0.2225, 0.9567], ["O", 0.3579, 0.8775, 0.4078], ["O", 0.7418, 0.6697, 0.4247], ["O", 0.2581, 0.4114, 0.8699], ["O", 0.4261, 0.4096, 0.9888], ["O", 0.0264, 0.039, 0.4347], ["Ge", 0.9635, 0.4795, 0.7331], ["Ge", 0.1677, 0.8871, 0.7874], ["O", 0.7268, 0.9654, 0.5797], ["O", 0.8644, 0.3525, 0.495], ["O", 0.5369, 0.9191, 0.9617], ["O", 0.5595, 0.7219, 0.802], ["O", 0.2935, 0.6713, 0.7499], ["O", 0.7058, 0.4828, 0.5658], ["O", 0.6805, 0.8984, 0.6676], ["O", 0.8668, 0.8768, 0.4083], ["Ge", 0.6218, 0.4592, 0.5237], ["O", 0.685, 0.7642, 0.9125], ["Ge", 0.2056, 0.8631, 0.4901], ["Ge", 0.0828, 0.8571, 0.6534], ["O", 0.8036, 0.6469, 0.6696], ["O", 0.8008, 0.1149, 0.5157], ["O", 0.3419, 0.7158, 0.5779], ["Ge", 0.6378, 0.1789, 0.9119], ["O", 0.1158, 0.5933, 0.587], ["O", 0.3835, 0.5871, 0.8171], ["Ge", 0.7773, 0.7938, 0.6914], ["O", 0.9584, 0.8634, 0.0091], ["O", 0.4621, 0.7505, 0.6686], ["Ge", 0.9596, 0.494, 0.8833], ["Ge", 0.0011, 0.0937, 0.837], ["O", 0.3725, 0.3757, 0.4127], ["O", 0.6868, 0.5424, 0.9642], ["O", 0.6923, 0.5451, 0.4883], ["Ge", 0.4039, 0.717, 0.7856], ["Ge", 0.3309, 0.4351, 0.9147], ["O", 0.4326, 0.1256, 0.7512], ["O", 0.099, 0.6906, 0.978], ["O", 0.0811, 0.2225, 0.8247], ["O", 0.579, 0.5225, 0.692], ["O", 0.1986, 0.432, 0.7937], ["Ge", 0.1409, 0.9859, 0.9137], ["Ge", 0.7444, 0.0993, 0.7884], ["Ge", 0.9402, 0.2222, 0.919], ["Ge", 0.6238, 0.6454, 0.4567], ["O", 0.792, 0.9731, 0.9575], ["O", 0.8907, 0.5954, 0.7573], ["Ge", 0.9368, 0.0425, 0.6432], ["O", 0.1538, 0.7673, 0.688], ["O", 0.455, 0.8518, 0.7562], ["Ge", 0.7537, 0.2428, 0.4884], ["Ge", 0.7865, 0.3798, 0.5933], ["O", 0.8663, 0.3749, 0.4071], ["Ge", 0.0603, 0.369, 0.8066], ["O", 0.861, 0.1593, 0.6689], ["O", 0.271, 0.6658, 0.3894], ["O", 0.5984, 0.785, 0.4779], ["O", 0.551, 0.2505, 0.8763], ["Ge", 0.1026, 0.1431, 0.47], ["O", 0.9297, 0.5772, 0.5235], ["Ge", 0.3716, 0.9264, 0.8554], ["Ge", 0.3882, 0.9812, 0.7362], ["O", 0.6187, 0.3078, 0.5077], ["Ge", 0.2164, 0.6323, 0.7075], ["O", 0.0081, 0.3574, 0.9049], ["O", 0.2021, 0.049, 0.9545], ["O", 0.8133, 0.5453, 0.8934], ["O", 0.4815, 0.529, 0.5354], ["Ge", 0.4939, 0.9023, 0.485], ["O", 0.0145, 0.515, 0.4426], ["O", 0.6615, 0.9729, 0.7746], ["O", 0.734, 0.4001, 0.6405], ["O", 0.9935, 0.1865, 0.9643], ["O", 0.1379, 0.7749, 0.5272], ["O", 0.3607, 0.8244, 0.4943], ["O", 0.4472, 0.046, 0.832], ["O", 0.9658, 0.4635, 0.8337], ["Ge", 0.1852, 0.73, 0.5727], ["Ge", 0.4762, 0.6345, 0.5733], ["Ge", 0.3245, 0.4431, 0.8247], ["O", 0.6311, 0.2305, 0.7066], ["O", 0.4258, 0.9878, 0.6868], ["O", 0.5091, 0.0051, 0.4462], ["O", 0.4956, 0.9435, 0.612], ["O", 0.4158, 0.3158, 0.812], ["O", 0.8343, 0.1579, 0.7506], ["O", 0.6764, 0.7478, 0.7294], ["O", 0.2995, 0.8324, 0.816], ["O", 0.2424, 0.5152, 0.9488], ["Ge", 0.7298, 0.5076, 0.6764], ["O", 0.7887, 0.231, 0.9068], ["Ge", 0.0224, 0.5028, 0.5586], ["O", 0.1645, 0.7924, 0.4463], ["Ge", 0.6614, 0.8117, 0.7756], ["O", 0.6332, 0.2063, 0.8007], ["Ge", 0.7607, 0.6362, 0.9317], ["O", 0.2296, 0.9695, 0.7494], ["O", 0.2659, 0.7462, 0.9103], ["Ge", 0.787, 0.2285, 0.7077], ["O", 0.8834, 0.708, 0.9543], ["O", 0.5909, 0.7453, 0.5692], ["O", 0.7339, 0.2337, 0.5839], ["O", 0.0944, 0.4187, 0.5209], ["Ge", 0.4854, 0.2684, 0.7314], ["O", 0.9334, 0.0835, 0.5944], ["O", 0.0642, 0.6072, 0.8937], ["O", 0.3361, 0.8623, 0.9908], ["O", 0.2327, 0.1861, 0.4363], ["O", 0.9422, 0.4111, 0.592], ["Ge", 0.9744, 0.465, 0.4885], ["O", 0.0921, 0.5286, 0.7085]]}, "definitions": "The barrier for holes is the channel's valence edge less the insulator's, and that for electrons is the insulator's conduction edge less the channel's. By our own rule, the glass's valence edge passes over one filled level for every 20 anions, which in oxides usually puts it 0.2 to 0.7 eV under the highest, and with nitrogen can put it further. Its conduction edge passes over up to as many empty levels that are spread over fewer than ten atoms.", "run_times": ["r²SCAN and HSE06 on the channel's crystal in our DFT code (8 atoms): 120 s on 16 vCPUs (Intel Xeon).", "melt, quench and vibrations of the glass with PET-MAD, 6 runs (114 atoms): 2,234 to 2,953 s each on 4 vCPUs (AMD EPYC).", "r²SCAN relaxation of the glass in our DFT code, 6 runs (114 atoms): 148 to 634 s each on 16 vCPUs (AMD EPYC, Intel Xeon).", "levels of the glass in our DFT code, once with HSE06 and twice with dielectric-dependent PBE0, 6 runs (114 atoms): 408 to 4,064 s each on 16 vCPUs (AMD EPYC, Intel Xeon).", "melt and quench of the insulator on the channel with PET-MAD, 10 runs (233 atoms): 774 to 1,993 s each on 16 vCPUs (AMD EPYC, Intel Xeon).", "r²SCAN relaxation of the stack in our DFT code, 10 runs (233 atoms): 230 to 455 s each on 16 vCPUs (AMD EPYC, Intel Xeon)."]}